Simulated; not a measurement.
{"formula": "GdCuW2O8", "space_group": "P-1", "property": "magnetic ordering temperature, exchange couplings and magnons", "method": {"name": "r²SCAN fit to collinear orders' energies, with a classical Monte Carlo", "program": "The DFT code and UppASD 6.0.2", "known_error": "Our tests had too few crystals with such spins to give its error."}, "notes": ["These values belong to the calculated collinear order, which may well not be the real one, and another order would have others.", "The couplings are from the energies of collinear orders, with the relaxed crystal held. 18 runs were made, in cells of up to 48 atoms. The k-meshes have 16 to 36 points.", "The Curie–Weiss temperature is much rougher than an ordering temperature, and can have the wrong sign where couplings compete.", "With the same couplings, quantum spins S would have mean-field and Curie–Weiss temperatures (S + 1)/S times as large as these classical ones.", "The model leaves out the spins' dipolar energy, which matters where they order at a few kelvin.", "The values leave out spin–orbit coupling.", "The remaining notes are on the crystal's structure and ground state.", "r²SCAN binds monovalent Cu in oxides too weakly against divalent Cu and the metal, by about 0.1 eV for each Cu atom in our test against measurement. So it makes Cu₂O unstable against CuO and Cu, though the real one is stable.", "The gap in r²SCAN is typically 20 to 30% too narrow, by our tests.", "r²SCAN can choose the wrong magnetic order, or give one to a crystal that really has none."], "caution": "Some of these results are doubtful; see the notes after them.", "structure": {"cell": {"a": 7.018, "b": 7.282, "c": 7.394, "alpha": 114.45, "beta": 115.82, "gamma": 90.59}, "sites": [["Gd", "2i", 0.1767, 0.2849, 0.4512], ["Cu", "2i", 0.2735, 0.6835, 0.0588], ["W", "2i", 0.2521, 0.2957, 0.0189], ["W", "2i", 0.3524, 0.8926, 0.7055], ["O", "2i", 0.0304, 0.3072, 0.0822], ["O", "2i", 0.1363, 0.9845, 0.8017], ["O", "2i", 0.172, 0.3351, 0.7756], ["O", "2i", 0.1807, 0.6349, 0.558], ["O", "2i", 0.2868, 0.9821, 0.504], ["O", "2i", 0.3842, 0.1827, 0.2616], ["O", "2i", 0.4489, 0.5432, 0.2419], ["O", "2i", 0.4845, 0.8288, 0.0171]], "relaxed_in": "r²SCAN", "starting_structure": "a measured one from the Crystallography Open Database"}, "values": {"curie_temperature_K": null}, "ground_state": {"method": "r²SCAN", "program": "dft", "energy_above_hull_meV_per_atom": 21, "magnetic_order": "ferromagnetic", "kind_of_order_is_decided_in_this_method": false}, "notes_on_the_results": {"notes": ["The fit is too poor for any of the figures below to be given as a value. Such a misfit comes from couplings of more than two spins, from orbitals that are filled differently in different orders, or from longer couplings than could be fitted.", "They are fitted to E = −Σ J e·e over pairs of unit vectors, so a positive J favours parallel spins. There are 7 couplings, out to 7.0 Å, which take in those of longer bonds. Of the couplings, 1 is too small to tell from none, and taken as none. The fit misses the energies by 0.01 meV per spin, where those energies span 0.06 meV per spin. The spins are Gd 7.0 μB, by the orders' net moments.", "The chief couplings in meV, each with the first atom's number of such neighbours: Gd–Gd +0.02 (1 at 4.04 Å), −0.01 (1 at 5.09 Å), −0.01 (1 at 5.26 Å), +0.02 (1 at 6.19 Å), −0.03 (1 at 6.55 Å), +0.01 (2 at 7.02 Å).", "All of one atom's couplings add up to: Gd +0.02 meV.", "Cooled in UppASD, the model ends in a spiral with a period of about 10 Å, 0.03 meV per spin below this order. That gain is 76.1% of the cooled state's energy. In that state the Gd–Gd pairs at 6.55 Å that are parallel in this order have a mean cosine of −1.00, and the Gd–Gd pairs at 7.02 Å that are parallel in this order have a mean cosine of 0.00.", "In a classical Monte Carlo (UppASD) the cooled state orders at 0.14 K, against 0.29 K in mean field. That state isn't the collinear order that was calculated. The Curie–Weiss temperature is +0.07 K.", "The remaining notes are on the crystal's structure and ground state.", "The magnetic order is undecided, since the lowest states are too close to rank with confidence."]}, "run_times": {"this_property": ["r²SCAN single point, 18 runs (spin-polarised): from 23 s (48 atoms, 18 k-points) to 44 s (48 atoms, 24 k-points) on 16 vCPUs, summing to 9.1 min.", "UppASD, classical Heisenberg Monte Carlo temperature scan with the model's ground state (2 spins and 7 couplings per cell, supercells of some thousands of spins): 15 s on 16 vCPUs (AMD EPYC).", "Together these used 2.5 vCPU-hours."]}}